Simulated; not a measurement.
{"formula": "VMn2Zn", "space_group": "P4/mmm", "property": "Bader charges", "method": {"name": "r²SCAN, with Bader's analysis of the density", "program": "our DFT code", "known_error": "In our tests on over 100 crystals, our DFT code's and VASP's mean charges of an element differed by 0.01 e in the median, and by about 0.3 e at most, in perchlorates, where our DFT code's match a calculation with all the electrons."}, "notes": ["A Bader charge is not an oxidation state: in a salt it's usually smaller, and in an alloy it also counts how the atoms share the space.", "Our own script averages the atoms' charges, and gives any maximum of the density on a bond between two like atoms of a non-metal or metalloid to those atoms.", "Electrons between the atoms, as in an electride, count as an atom's unless the density has a maximum there.", "The remaining notes are on the crystal's structure and ground state.", "r²SCAN can give a metal moments that are too large, or that the real one lacks, and can choose the wrong order.", "r²SCAN's large moments on Mn made several metals' volumes over 5% too large in our tests."], "structure": {"cell": {"a": 3.136, "c": 5.72}, "sites": [["V", "1a", 0, 0, 0], ["Mn", "2h", 0.5, 0.5, 0.2457], ["Zn", "1b", 0, 0, 0.5]], "relaxed_in": "r²SCAN", "starting_structure": "a calculated one from the Alexandria database"}, "values": {"mean_charges_e": {"V": 0.57, "Mn": -0.05, "Zn": -0.48}, "mean_basin_volumes_Å3": {"V": 12.2, "Mn": 14.3, "Zn": 15.4}}, "ground_state": {"method": "r²SCAN", "program": "our DFT code", "energy_above_hull_meV_per_atom": 0, "magnetic_order": "antiferromagnetic"}, "run_times": {"this_property": ["Our DFT code, r²SCAN single point with Bader charges (8 atoms, 726 k-points, spin-polarised): 78 s on 4 vCPUs (Intel Xeon)."]}}